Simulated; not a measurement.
{"formula": "Ca2CoPt3Ge4", "space_group": "P-4m2", "property": "relaxed structure and formation energy", "method": {"name": "r²SCAN", "program": "our DFT code", "known_error": "On magnetic metals in our tests, it missed measured formation enthalpies by 0.08 eV per atom and volumes by 2% on average. Its competing phases and elements may have used any of our builds. Put on one zero, their energies agreed within 0.13 meV per atom in nine of ten, but about one magnetic run in fifty ended in another state."}, "notes": ["A learned potential took the relaxation's first steps, and DFT finished it. No distortion of lower symmetry was looked for, except any that an order of spins or orbitals brings, so the crystal may be unstable against one.", "The values with spin–orbit coupling rest on a further run, with no atom moved and the spins started along c. All the others leave it out. In our tests on six compounds, our DFT code and VASP differed by 0.01 eV per atom on average in the coupling's effect on the formation energy.", "The hull is built from a list of measured and predicted phases of these elements, in the same method. Most of those were relaxed by a learned potential and then loosely by DFT, which in a few left the potential's cell as it was.", "In our tests the cohesive energies of 22 transition metals missed by 0.4 eV per atom on average, and a compound carries its elements' errors in proportion.", "The states at the Fermi level are averaged over about 0.1 eV.", "A label such as Pt1 counts that element's sites, in the structure's order.", "Our list of phases has no other structure of this formula, so none was compared.", "r²SCAN puts the magnetic metals Cr, Fe and Co too low in energy beside many of their compounds, so one that has been made can seem unstable, most of all where that element is among its competing phases. In our tests, the formation energies of CoSb, Co₂P, Zr₂Co, HfCo₂, FeGe, FeSi and Cr₃Si lay about 0.1 to 0.2 eV per atom above measured ones, but those of Pt's alloys with Cr or Fe (CrPt₃, FePt, FePt₃ and Fe₃Pt) lay about as far below.", "r²SCAN can give a metal moments that are too large, or that the real one lacks, and can choose the wrong order."], "values": {"formation_energy_eV_per_atom": -0.726, "energy_above_hull_meV_per_atom": 13, "cohesive_energy_eV_per_atom": 4.87, "band_gap_eV": 0.0, "states_at_fermi_level_per_eV_per_atom": 0.41, "unenhanced_sommerfeld_coefficient_mJ_per_K2_per_mol_of_atoms": 0.96, "density_g_per_cm3": 9.24, "volume_Å3_per_atom": 18.25, "magnetic_order": "antiferromagnetic", "kind_of_order_is_decided_in_this_method": true, "net_moment_μB_per_formula_unit": 0.0, "formation_energy_with_spin_orbit_eV_per_atom": -0.714, "band_gap_with_spin_orbit_eV": 0.0, "states_at_fermi_level_with_spin_orbit_per_eV_per_atom": 0.41, "dimensions_of_bonding": 3, "is_polar": false, "nearest_neighbours_Å": {"Co–Ge": 2.46, "Pt–Ge": 2.46, "Ca–Ge": 3.23}, "neighbours": {"Ca": "8 Ge (4 at 3.23 and 4 at 3.36 Å), 6 Pt (4 at 3.24 and 2 at 3.28 Å) and 2 Co at 3.28 Å [1 more Ge at 3.78 Å]", "Co": "4 Ge at 2.46 Å, 4 Pt at 2.99 Å and 4 Ca at 3.28 Å", "Pt1": "4 Ge at 2.46 Å, 4 Co at 2.99 Å and 4 Ca at 3.28 Å", "Pt2": "5 Ge (1 at 2.50 and 4 at 2.51 Å) and 4 Ca at 3.24 Å", "Ge1 and Ge2": "4 Pt at 2.51 Å, 4 Ge at 2.99 Å and 4 Ca at 3.36 Å [distorted cuboctahedron]", "Ge3": "2 Co at 2.46 Å, 3 Pt (2 at 2.46 and 1 at 2.50 Å) and 4 Ca at 3.23 Å [1 more Ca at 3.78 Å]"}, "lowest_mixture_of_other_formulas": [{"formula": "CaPt2Ge2", "space_group": "P2_1/c", "share_of_atoms": 0.5, "formation_energy_eV_per_atom": -0.848, "structure_is_from": "OQMD"}, {"formula": "CaPtGe2", "space_group": "Immm", "share_of_atoms": 0.4, "formation_energy_eV_per_atom": -0.787, "structure_is_from": "the Materials Project"}, {"formula": "Co", "share_of_atoms": 0.1}], "energy_above_that_mixture_meV_per_atom": 13}, "structure": {"cell": {"a": 4.223, "c": 10.233}, "sites": [["Ca", "2g", 0, 0.5, 0.2451], ["Co", "1a", 0, 0, 0], ["Pt", "1b", 0.5, 0.5, 0], ["Pt", "2g", 0, 0.5, 0.6321], ["Ge", "1c", 0.5, 0.5, 0.5], ["Ge", "1d", 0, 0, 0.5], ["Ge", "2g", 0, 0.5, 0.8759]], "relaxed_in": "r²SCAN", "before_relaxation": {"source": "a calculated one from the Alexandria database", "space_group": "P-4m2", "cell": {"a": 4.189, "c": 10.573}, "sites": [["Ca", "2g", 0, 0.5, 0.246], ["Co", "1a", 0, 0, 0], ["Pt", "1b", 0.5, 0.5, 0], ["Pt", "2g", 0, 0.5, 0.6376], ["Ge", "1c", 0.5, 0.5, 0.5], ["Ge", "1d", 0, 0, 0.5], ["Ge", "2g", 0, 0.5, 0.8743]]}}, "notes_on_the_results": {"notes": ["The formation energy is relative to fcc Ca, ferromagnetic fcc Co (lower in r²SCAN than its usual form), fcc Pt and diamond Ge."]}, "run_times": {"relaxation_and_ground_state": ["The learned potential PET-OMat, first guess at the structure, which DFT may not use (10 atoms): 10 s on 4 vCPUs (AMD EPYC).", "Our DFT code, r²SCAN single point, 4 runs (10 atoms): from 16 s (64 k-points, spin-polarised) to 37 s (324 k-points, spin-polarised, light settings) on 4 vCPUs (AMD EPYC), summing to 1.7 min.", "Our DFT code, r²SCAN single point, 9 runs (spin-polarised): from 18 s (20 atoms, 128 k-points, light settings) to 1.8 min (40 atoms, 144 k-points) on 16 vCPUs (AMD EPYC), summing to 6.0 min.", "Our DFT code, r²SCAN relaxation, 4 runs (spin-polarised): from 27 s (10 atoms, 200 k-points, 6 steps) to 2.3 min (40 atoms, 81 k-points, 5 steps) on 16 vCPUs (AMD EPYC), summing to 3.8 min.", "Our DFT code, r²SCAN single point with band energies (40 atoms, 144 k-points, bands at 48 k-points, spin-polarised): 3.2 min on 16 vCPUs (AMD EPYC).", "Our DFT code, r²SCAN single point with density of states (40 atoms, 25 k-points, 200-point k-mesh for the density of states, spin-polarised): 84 s on 16 vCPUs (AMD EPYC).", "Our DFT code, r²SCAN+SOC single point with density of states (40 atoms, 25 k-points, 200-point k-mesh for the density of states): 3.2 min on 16 vCPUs (AMD EPYC).", "Together these used 4.9 vCPU-hours."]}}